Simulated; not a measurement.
{"formula": "ZnSe", "space_group": "F-43m", "property": "the elastic constants, and the bulk, shear and Young's moduli", "method": {"name": "small strains, starting from the crystal as relaxed in LAK", "program": "VASP 6.6.1", "run_in": "LAK", "as_run": ["VASP strained the relaxed crystal, in LAK."], "in_general": "The cell is strained slightly along each independent direction, its atoms are relaxed, and the elastic constants are read from the stresses, in the ground state's own method and magnetic order. The moduli are Hill's means for a dense polycrystal at 0 K. They say how a perfect crystal gives at first, and nothing of when it yields or breaks. Our DFT code, VASP or ABINIT gives the forces and stresses, and our own scripts fit the constants to them. Outside our DFT code they also relax the atoms, and they correct VASP's stress for its cutoff."}, "notes": ["VASP strained the relaxed crystal, in LAK."], "structure": {"cell": {"a": 5.749}, "sites": [["Zn", "4a", 0, 0, 0], ["Se", "4c", 0.25, 0.25, 0.25]], "relaxed_in": "LAK", "starting_structure": "a measured one from the Crystallography Open Database"}, "values": {"bulk_modulus_in_GPa": 62, "shear_modulus_in_GPa": 32, "Young's_modulus_in_GPa": 81}, "notes_on_the_results": {"notes": ["Elastic constants in GPa (atoms relaxed under strains of about 1%): C₁₁ = 86.3, C₁₂ = 49.3, C₄₄ = 45.3.", "A polycrystal, by Hill's mean: bulk modulus 61.6 GPa, shear modulus 31.6 GPa, Young's modulus 81.0 GPa, Poisson's ratio 0.28."]}, "run_times": {"this_calculation": ["The learned potential PET-OMat, finite-difference Hessian to precondition DFT's relaxation, 2 runs (2 atoms): 10 s each on 4 vCPUs (AMD EPYC).", "VASP, LAK relaxation in a fixed cell for the elastic constants, 2 runs (2 atoms, 7×7×7 k-mesh): 50 s (2 steps) and 56 s (3 steps) on 4 vCPUs (AMD EPYC).", "Together these used 8.4 vCPU-minutes."]}}